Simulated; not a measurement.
{"material": "amorphous SiO₂/largely crystalline HfO₂ with an oxide layer of 50% Ce and 50% Gd", "family": "dipole layers between amorphous silica and largely crystalline hafnia", "design": {"dopant": "Ce", "codopant": "Gd", "share": 50}, "added_cations_1e14_per_cm2": {"Ce": 3.63, "Gd": 3.63}, "method": "Learned potentials made this structure. NEP89 quenched the two films, and PET-MAD relaxed them, and then, with every mass set to 25 u, melted the middle of the stack at 5000 K, held it at 3200 K for 4.5 ps, cooled it to 1400 K in 9 ps and then to 100 K, and relaxed it. r²SCAN in VASP at 420 eV (PAW, Γ point, dipole correction) then relaxed it for up to 12 steps, towards 0.12 eV/Å. Atoms tagged 0 stayed where the potentials put them, and those tagged 2 moved as one body. A threshold shift is the vacuum step of a blank, which is the same stack with a layer of HfO₂, less this stack's. The learned potential is poor for open 4f shells, so it melted Y in place of Gd, and only the DFT relaxation tells the two apart. There Gd is trivalent, with its 4f electrons held in the core, so their levels are left out of the gap. Our DFT code has no PAW file of Eu, Gd or Yb with 4f in the core, so VASP calculated these cells. The undoped ones are our DFT code's.", "check_against_measurements": "This method missed its check: for six elements, differences between mean shifts were 0.32 V off, where 0.25 was allowed and predicting no change gives 0.44. That supports a large change's direction, and not its size. The other quantities are unchecked. No measured shift was compared for Ce. Measured with Gd alone, in other stacks: about −0.35 V from a cap of unknown dose, though +0.11 V without the gate's silicon overlayer (Caraveo-Frescas et al., Applied Physics Letters, 2012).", "limits": "There is no silicon channel, gate metal or fixed charge, and the layer was put at the interface by hand. The potentials have no explicit long-range electrostatics. PET-MAD's energies favour large dipoles more than r²SCAN's do, so it probably exaggerates differences between layers. The slab's free faces can set its gap. The melt's height is fixed by an assumed volume for each oxide, which the added thickness mostly repeats.", "note": "This is one small glass. Its step scatters from glass to glass by 0.6 to 1.2 V, depending on the layer, so only the mean of many is a prediction. A state's shares are of its weight inside VASP's PAW spheres, and another division would give other shares.", "zero_of_the_shifts": "The blank only adds HfO₂ to HfO₂, which should shift nothing, yet its vacuum step lies 0.26 ± 0.05 V from that of the stack with no layer, for an unknown cause. So the zero of these shifts is unsure by about that much, and those from the blank were mostly more negative than the measured ones.", "threshold_shift_of_all_cells_V": {"mean": -0.372, "standard_error": 0.061, "cells": 125, "mean_from_the_stack_with_no_layer": -0.116}, "r2SCAN": {"vacuum_step_hafnia_less_silica_eV": -1.838, "slab_gap_eV": 0.914, "highest_filled_state_shares": {"Si": 0.0, "O": 0.92, "Hf": 0.0, "Gd": 0.03, "Ce": 0.05}, "lowest_empty_state_shares": {"Si": 0.0, "O": 0.01, "Hf": 0.0, "Gd": 0.0, "Ce": 0.99}, "threshold_shift_V": 0.571, "largest_force_left_eV_per_angstrom": 0.972, "dopants": {"Ce": {"effective_coordination_number": 5.16, "oxygen_bond_angstrom": 2.264, "share_of_its_oxygens_on_Si": 0.33, "share_of_its_oxygens_on_Hf": 0.67}, "Gd": {"effective_coordination_number": 5.25, "oxygen_bond_angstrom": 2.29, "share_of_its_oxygens_on_Si": 0.53, "share_of_its_oxygens_on_Hf": 0.41}}, "Si_O_Si_bridges": 40, "oxygens_on_one_Si": 16, "O_O_bonds": 0}, "structure_from_the_learned_potentials": {"cell_angstrom": [10.5, 10.5, 29.0], "elements": "Si O Si O O O O O O Si O O Si O O O Si O O O Si O O O Si O O O O O Si O Si Si Si Si Si Si O O O O O Si Si O O O Si O O Si O Si Si O O Si O Si O O O O Si O O O O O Si O O O O Hf O O O O Hf O O Hf O Hf Hf O O O O O Hf O Hf O Hf O Hf Hf Hf O Hf O Hf O Hf O Hf O O Hf O O Hf O Hf O O O O O O Hf Hf Hf Hf O O O O Hf O O O O O O O O O Hf O O Gd Ce O O O O O O O Gd Gd O O Gd O Ce Ce O Ce O O O", "tags": "1101011001111011100000001111101011110001110010010010100110011011100100011222211212221212111121121112121222112221121122111211122112222222111122121111111111111111111111", "positions_angstrom": [[9.516, 7.254, 13.974], [8.428, 1.469, 12.894], [9.562, 9.841, 6.313], [10.049, 0.378, 11.266], [8.583, 8.67, 5.705], [10.414, 5.498, 10.541], [2.755, 3.957, 19.141], [3.155, 3.699, 7.868], [9.185, 4.072, 5.608], [3.397, 6.768, 10.761], [1.308, 9.98, 9.635], [9.614, 8.9, 13.998], [7.84, 8.413, 9.438], [2.905, 9.26, 7.601], [2.387, 10.024, 12.68], [6.163, 3.296, 10.058], [2.689, 9.229, 9.219], [1.441, 1.63, 7.304], [7.373, 2.01, 5.788], [2.531, 6.176, 7.318], [7.741, 3.559, 6.239], [5.068, 5.57, 7.598], [2.299, 7.861, 5.377], [6.284, 1.317, 8.059], [2.431, 8.153, 16.957], [1.169, 3.155, 9.574], [9.197, 9.299, 9.36], [5.7, 6.912, 14.041], [4.015, 9.9, 9.915], [8.574, 0.166, 7.33], [5.178, 9.158, 10.849], [7.752, 3.458, 7.895], [5.283, 3.408, 11.422], [7.066, 2.426, 9.032], [5.42, 5.392, 13.547], [8.96, 1.617, 11.377], [7.122, 0.737, 6.803], [2.515, 6.272, 5.7], [0.587, 4.054, 7.324], [5.755, 1.203, 18.1], [6.638, 4.575, 14.359], [3.567, 5.487, 9.748], [2.121, 0.061, 5.4], [1.067, 1.28, 5.735], [9.592, 6.77, 11.11], [4.037, 5.784, 5.224], [10.129, 0.573, 5.4], [2.497, 7.749, 9.811], [3.575, 5.255, 8.152], [0.416, 9.106, 6.825], [4.137, 4.779, 14.312], [7.108, 8.424, 6.404], [8.988, 6.554, 12.619], [5.492, 5.781, 6.037], [1.964, 9.177, 6.275], [6.666, 9.224, 10.198], [4.81, 7.581, 10.93], [1.657, 3.068, 8.04], [7.347, 8.009, 7.963], [0.412, 3.936, 10.806], [8.293, 7.049, 10.186], [6.373, 9.893, 6.244], [2.798, 6.465, 12.204], [1.367, 3.926, 12.053], [10.42, 9.582, 10.376], [0.985, 2.749, 5.026], [1.237, 5.369, 5.152], [7.986, 1.539, 10.048], [6.233, 7.219, 5.771], [6.572, 4.59, 5.711], [0.334, 4.105, 5.723], [5.129, 9.892, 12.282], [6.481, 9.254, 18.873], [2.402, 8.123, 22.154], [0.639, 3.189, 23.969], [4.151, 7.009, 22.44], [5.896, 5.602, 21.955], [0.8, 1.564, 20.243], [4.102, 1.502, 20.258], [7.655, 0.382, 23.906], [5.777, 0.268, 19.95], [4.147, 3.193, 23.967], [0.645, 0.38, 23.912], [4.144, 1.758, 22.442], [8.694, 6.172, 17.666], [0.651, 7.006, 22.447], [9.331, 6.097, 19.637], [7.643, 3.192, 23.965], [8.651, 9.778, 16.991], [5.506, 8.506, 16.649], [9.332, 8.179, 19.028], [3.11, 9.314, 17.887], [9.393, 4.342, 23.542], [2.401, 2.62, 14.012], [6.187, 5.36, 19.891], [2.389, 0.346, 21.957], [4.079, 2.661, 18.426], [9.591, 3.086, 11.162], [0.762, 2.892, 18.527], [2.393, 4.341, 23.542], [2.479, 0.077, 19.755], [5.895, 2.873, 22.147], [9.437, 7.938, 17.065], [4.143, 5.633, 23.908], [0.641, 1.755, 22.44], [4.157, 8.441, 23.969], [2.267, 1.695, 15.686], [9.42, 2.038, 18.346], [5.896, 4.343, 23.536], [7.65, 8.442, 23.967], [5.901, 8.126, 22.145], [4.736, 8.071, 18.6], [6.771, 4.005, 16.902], [9.394, 5.602, 21.961], [2.254, 5.823, 19.691], [2.409, 1.391, 18.168], [9.404, 9.594, 23.538], [9.404, 8.123, 22.154], [7.998, 4.382, 19.502], [4.2, 9.416, 20.11], [7.545, 1.34, 20.165], [0.656, 8.438, 23.974], [0.838, 8.226, 16.751], [7.494, 2.726, 18.324], [6.705, 10.188, 16.876], [7.646, 1.758, 22.436], [5.904, 9.591, 23.537], [5.769, 6.329, 18.197], [0.793, 0.379, 15.195], [5.898, 0.349, 21.955], [7.642, 5.634, 23.914], [7.651, 7.009, 22.441], [4.147, 0.382, 23.91], [2.392, 2.87, 22.157], [9.399, 0.348, 21.95], [2.387, 5.597, 21.959], [0.857, 9.517, 19.686], [4.188, 6.602, 20.223], [5.654, 3.525, 19.301], [4.114, 0.71, 14.797], [0.645, 5.63, 23.919], [2.402, 9.591, 23.542], [7.552, 6.782, 20.4], [9.393, 2.876, 22.149], [4.971, 9.014, 14.34], [6.777, 5.95, 16.185], [8.572, 7.027, 15.294], [0.008, 8.158, 11.219], [0.544, 6.742, 14.219], [1.106, 3.048, 16.603], [3.833, 2.789, 11.061], [7.493, 1.621, 16.303], [0.383, 4.783, 19.069], [1.333, 8.964, 14.159], [8.946, 0.452, 14.69], [5.445, 4.943, 11.975], [5.568, 2.459, 12.78], [2.065, 5.013, 13.642], [3.015, 8.227, 15.445], [5.723, 2.541, 14.991], [3.394, 1.246, 12.464], [6.81, 10.078, 14.892], [9.549, 10.408, 19.614], [2.84, 6.871, 17.942], [0.688, 6.852, 20.37], [4.062, 2.799, 16.462]]}, "structure_after_r2SCAN": {"cell_angstrom": [10.5, 10.5, 29.0], "elements": "Si O Si O O O O O O Si O O Si O O O Si O O O Si O O O Si O O O O O Si O Si Si Si Si Si Si O O O O O Si Si O O O Si O O Si O Si Si O O Si O Si O O O O Si O O O O O Si O O O O Hf O O O O Hf O O Hf O Hf Hf O O O O O Hf O Hf O Hf O Hf Hf Hf O Hf O Hf O Hf O Hf O O Hf O O Hf O Hf O O O O O O Hf Hf Hf Hf O O O O Hf O O O O O O O O O Hf O O Gd Ce O O O O O O O Gd Gd O O Gd O Ce Ce O Ce O O O", "tags": "1101011001111011100000001111101011110001110010010010100110011011100100011222211212221212111121121112121222112221121122111211122112222222111122121111111111111111111111", "positions_angstrom": [[9.84, 7.034, 13.836], [8.437, 1.548, 13.042], [9.562, 9.841, 6.313], [9.901, 0.243, 11.411], [8.583, 8.67, 5.705], [10.324, 5.376, 10.265], [3.596, 3.687, 18.682], [3.155, 3.699, 7.868], [9.185, 4.072, 5.608], [3.389, 6.784, 10.749], [1.269, 10.036, 9.591], [10.182, 8.63, 13.778], [7.881, 8.431, 9.404], [2.905, 9.26, 7.601], [2.201, 9.981, 12.164], [6.082, 3.369, 9.87], [2.65, 9.256, 9.203], [1.441, 1.63, 7.304], [7.373, 2.01, 5.788], [2.531, 6.176, 7.318], [7.741, 3.559, 6.239], [5.068, 5.57, 7.598], [2.299, 7.861, 5.377], [6.284, 1.317, 8.059], [3.128, 7.876, 16.673], [1.145, 3.048, 9.559], [9.23, 9.312, 9.341], [6.269, 6.618, 13.814], [4.029, 9.899, 9.864], [8.574, 0.166, 7.33], [5.221, 9.059, 10.675], [7.752, 3.458, 7.895], [5.229, 3.334, 11.23], [7.07, 2.438, 9.004], [5.655, 5.138, 13.43], [8.95, 1.624, 11.478], [7.122, 0.737, 6.803], [2.515, 6.272, 5.7], [0.587, 4.054, 7.324], [6.547, 0.879, 17.752], [6.896, 4.167, 13.998], [3.475, 5.48, 9.76], [2.121, 0.061, 5.4], [1.067, 1.28, 5.735], [9.655, 6.681, 10.952], [4.037, 5.784, 5.224], [10.129, 0.573, 5.4], [2.485, 7.786, 9.828], [3.575, 5.255, 8.152], [0.416, 9.106, 6.825], [4.375, 4.822, 14.338], [7.108, 8.424, 6.404], [9.27, 6.333, 12.522], [5.492, 5.781, 6.037], [1.964, 9.177, 6.275], [6.705, 9.293, 10.093], [4.896, 7.473, 10.693], [1.657, 3.068, 8.04], [7.347, 8.009, 7.963], [0.492, 3.929, 10.762], [8.265, 7.081, 10.216], [6.373, 9.893, 6.244], [2.872, 6.713, 12.299], [1.554, 4.237, 11.882], [10.434, 9.563, 10.39], [0.985, 2.749, 5.026], [1.237, 5.369, 5.152], [7.985, 1.678, 10.147], [6.233, 7.219, 5.771], [6.572, 4.59, 5.711], [0.334, 4.105, 5.723], [5.191, 9.654, 12.172], [7.287, 8.949, 18.568], [3.236, 7.81, 21.78], [1.473, 2.876, 23.595], [4.985, 6.696, 22.067], [6.731, 5.289, 21.581], [1.654, 1.263, 19.895], [4.905, 1.223, 19.877], [8.489, 0.069, 23.532], [6.549, -0.032, 19.6], [4.981, 2.88, 23.593], [1.48, 0.067, 23.538], [4.979, 1.445, 22.068], [9.587, 5.76, 17.27], [1.485, 6.693, 22.073], [10.153, 5.78, 19.257], [8.477, 2.879, 23.591], [9.425, 9.458, 16.632], [6.178, 8.328, 16.377], [10.061, 7.863, 18.666], [3.823, 9.046, 17.579], [10.228, 4.029, 23.168], [2.663, 2.379, 13.711], [7.001, 5.064, 19.528], [3.224, 0.033, 21.583], [4.901, 2.356, 17.988], [9.816, 2.978, 11.38], [1.579, 2.603, 18.212], [3.227, 4.028, 23.168], [3.266, -0.178, 19.391], [6.729, 2.56, 21.773], [10.14, 7.565, 16.722], [4.978, 5.32, 23.534], [1.475, 1.442, 22.066], [4.991, 8.128, 23.595], [2.924, 1.378, 15.392], [10.257, 1.706, 18.069], [6.73, 4.03, 23.162], [8.485, 8.129, 23.593], [6.736, 7.813, 21.772], [5.491, 7.786, 18.268], [7.633, 3.593, 16.499], [10.228, 5.289, 21.588], [3.073, 5.501, 19.357], [3.188, 1.129, 17.771], [10.238, 9.281, 23.164], [10.239, 7.81, 21.78], [8.807, 4.074, 19.133], [4.98, 9.134, 19.748], [8.344, 1.022, 19.791], [1.49, 8.126, 23.6], [1.537, 7.846, 16.61], [8.335, 2.404, 18.012], [7.494, 9.898, 16.613], [8.48, 1.445, 22.062], [6.738, 9.278, 23.163], [6.58, 6.065, 17.847], [1.498, 0.03, 14.97], [6.732, 0.036, 21.581], [8.476, 5.321, 23.54], [8.485, 6.696, 22.068], [4.982, 0.069, 23.537], [3.226, 2.557, 21.783], [10.234, 0.036, 21.577], [3.221, 5.284, 21.585], [1.655, 9.229, 19.358], [5.015, 6.294, 19.879], [6.464, 3.243, 18.882], [4.532, 0.416, 14.393], [1.479, 5.318, 23.545], [3.236, 9.278, 23.169], [8.384, 6.443, 20.042], [10.227, 2.563, 21.775], [5.58, 8.704, 14.184], [7.384, 5.479, 15.841], [8.806, 7.02, 15.112], [0.083, 8.058, 11.074], [0.745, 6.366, 14.303], [1.81, 2.84, 16.287], [3.79, 2.706, 10.916], [8.38, 1.295, 16.08], [1.218, 4.445, 18.843], [1.937, 8.43, 13.628], [9.742, 0.221, 14.462], [5.336, 4.827, 11.885], [5.738, 2.287, 12.437], [2.278, 4.682, 13.735], [3.614, 7.957, 15.132], [6.55, 1.89, 14.445], [3.569, 0.961, 12.184], [7.319, 10.082, 14.6], [10.33, 10.068, 19.228], [3.669, 6.607, 17.631], [1.512, 6.562, 19.997], [4.923, 2.422, 16.033]]}, "run_times": ["melt and quench of 2 cells with the learned potential PET-MAD, 64 runs (166 atoms): 2,301 to 6,951 s each on 4 vCPUs (AMD EPYC, Intel Xeon).", "r²SCAN relaxation in VASP, 128 runs (166 atoms): 1,410 to 22,341 s each on 16 vCPUs (AMD EPYC, Intel Xeon).", "HSE06 single point in VASP, 4 runs (166 atoms): 1,555 to 2,785 s each on 16 vCPUs (AMD EPYC, Intel Xeon)."]}